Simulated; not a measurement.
{"formula": "Ni3Al", "space_group": "Pm-3m", "property": "relaxed structure and ground state", "method": {"name": "rVV10", "program": "VASP 6.6.1", "in_general": "The crystal is relaxed with density functional theory in VASP, a plane-wave PAW code, using rVV10, a nonlocal van der Waals functional, with spin. DFT starts from a learned potential's guess (PET-MAD or PET-OMat) where that lies near the starting structure, and from the starting structure too where the guess goes far. A few collinear magnetic orders are tried wherever a moment survives, and the relaxation keeps the starting symmetry unless such an order lowers it. All this is at 0 K, for perfectly ordered crystals, without zero-point energy, spin–orbit coupling or a Hubbard U. VASP gives the energies, forces and stresses, and our own optimiser moves the atoms and the cell, with the stress corrected for the finite cutoff.", "caveats": ["This functional's exchange is a GGA's, which makes a magnetic insulator's gap far too narrow, or closes it. In our test rev-vdW-DF2 gave NiCl₂ 1.0 eV, where HSE06 gave 4.2."]}, "notes": ["This functional's exchange is a GGA's, which makes a magnetic insulator's gap far too narrow, or closes it. In our test rev-vdW-DF2 gave NiCl₂ 1.0 eV, where HSE06 gave 4.2."], "caution": "Some of these results are doubtful; see the notes after them.", "values": {"volume_Å3_per_atom": 11.5, "density_g_per_cm3": 7.33, "formation_energy_eV_per_atom": -0.425, "band_gap_eV": 0.0, "magnetic_order": "ferromagnetic", "net_spin_moment_μB_per_formula_unit": 0.75, "largest_atomic_spin_moment_μB": 0.28}, "structure": {"cell": {"a": 3.583}, "sites": [["Ni", "3c", 0, 0.5, 0.5], ["Al", "1a", 0, 0, 0]], "relaxed_in": "rVV10", "starting_structure": "a calculated one from the Materials Project", "before_relaxation": {"space_group": "Pm-3m", "cell": {"a": 3.523}, "sites": [["Ni", "3c", 0, 0.5, 0.5], ["Al", "1a", 0, 0, 0]]}}, "notes_on_the_results": {"notes": ["Relaxed Ni₃Al: space group Pm-3m, 4 atoms in the primitive cell, 11.50 Å³ per atom, 7.33 g/cm³", "Neighbours: Ni has 8 Ni at 2.53 Å and 4 Al at 2.53 Å [cuboctahedron]. Al has 12 Ni at 2.53 Å [cuboctahedron]. The shortest Al–Al distance is 3.58 Å.", "Formation energy: −0.425 eV per atom, from ferromagnetic fcc Ni (space group Fm-3m) and fcc Al (space group Fm-3m).", "Magnetism: ferromagnetic, with a net moment of 0.75 μB per formula unit (μ₀M = 0.191 T). The moments within atomic spheres, whose radii are about 0.4 of each atom's shortest bond and so grow with it, are Ni 0.28 μB. DFT often gives a metal weak moments that the real one lacks, so these may not be real.", "This is the lowest state found from seven collinear starts. On the structure relaxed from parallel spins, rougher runs with fewer k-points give the states these energies in meV per Ni: parallel, 0; no moments, +7.7. With each relaxed and with the full k-points, the best other state lies 7.7 meV per Ni higher.", "Band gap (rVV10): none, so it is a metal. The density of states at the Fermi level, averaged over about 0.1 eV, is 0.82 per eV per atom. Its spin polarisation is 63%, in favour of the minority spin."]}, "run_times": {"this_calculation": ["VASP, rVV10 single point, 10 runs (light settings): from 17 s (4 atoms, 500 k-points) to 2.0 min (8 atoms, 7×7×7 k-mesh, spin-polarised) on 16 vCPUs, summing to 8.6 min.", "The learned potential PET-OMat, finite-difference Hessian to precondition DFT's relaxation, 3 runs (4 atoms): 5 to 6 s each on 4 vCPUs (AMD EPYC), summing to 17 s.", "VASP, rVV10 relaxation, 3 runs (4 atoms): from 82 s (500 k-points, spin-polarised, 3 steps) to 3.5 min (2,916 k-points, spin-polarised, 5 steps) on 16 vCPUs, summing to 6.6 min.", "VASP, rVV10 single point with band energies (4 atoms, 2,916 k-points, bands at 118 k-points, spin-polarised): 82 s on 16 vCPUs (AMD EPYC).", "Together these used 4.4 vCPU-hours."]}}